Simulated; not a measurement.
{"formula": "K2CuVS4", "space_group": "Fddd", "property": "electric field gradients and quadrupole couplings", "method": {"name": "r²SCAN+rVV10", "program": "dft", "known_error": "In our tests on 74 crystals, 83 quadrupole couplings of various elements lay typically 10% from the measured ones, and within 25% four times in five, though small ones can be far off."}, "notes": ["The gradients are for atoms at rest. Vzz is the tensor's principal value of largest size. A coupling is the size of eQVzz/h, for the isotope's tabulated quadrupole moment Q (Stone, IAEA, INDC(NDS)-0833, 2021).", "The remaining notes are on the crystal's structure and ground state.", "r²SCAN+rVV10 puts Cu's and Ag's filled d levels too high, so such a compound's gap is typically 0.6 to 1.1 eV too narrow, and can close."], "caution": "Some of these results are doubtful; see the notes after them.", "structure": {"origin_choice": 2, "cell": {"a": 5.378, "b": 12.738, "c": 22.366}, "sites": [["K", "16g", 0.125, 0.125, 0.4454], ["Cu", "8a", 0.125, 0.125, 0.125], ["V", "8b", 0.125, 0.125, 0.625], ["S", "32h", 0.1068, 0.2762, 0.9306]], "relaxed_in": "r²SCAN+rVV10", "starting_structure": "a calculated one from the Materials Project"}, "values": {"sites": {"K": {"Vzz_1e21_V_per_m2": 0.51, "asymmetry": 0.46, "isotope": "39K", "quadrupole_coupling_size_MHz": 0.746, "highest_NQR_line_MHz": 0.386}, "Cu": {"Vzz_1e21_V_per_m2": -1.63, "asymmetry": 0.48, "Vzz_axis": "along a", "isotope": "63Cu", "quadrupole_coupling_size_MHz": 8.65, "highest_NQR_line_MHz": 4.49}, "V": {"Vzz_1e21_V_per_m2": 1.28, "asymmetry": 0.69, "isotope": "51V", "quadrupole_coupling_size_MHz": 1.61, "highest_NQR_line_MHz": 0.328}, "S": {"Vzz_1e21_V_per_m2": 3.45, "asymmetry": 0.98, "isotope": "33S", "quadrupole_coupling_size_MHz": 5.79, "highest_NQR_line_MHz": 3.32}}}, "ground_state": {"method": "r²SCAN+rVV10", "program": "dft", "energy_above_hull_meV_per_atom": 0, "magnetic_order": "none"}, "notes_on_the_results": {"notes": ["By Löwdin's projections, Cu's d orbitals hold 9.68 electrons, and dxy + dx²−y² − (dxz + dyz)/2 − dz² is +0.03, with z along the axis of Vzz. These counts move charge from anions to cations, so they compare only between sites with like neighbours, and to about 0.03 electron. A positive imbalance makes Vzz more positive, but uneven p orbitals, which aren't counted, often outweigh it.", "Where the asymmetry is near 1, Vzz's sign and axis say little."]}, "run_times": {"this_property": ["r²SCAN+rVV10 single point with electric field gradients (16 atoms, 160 k-points): 16 s on 16 vCPUs (AMD EPYC).", "r²SCAN+rVV10 single point (16 atoms, 160 k-points): 23 s on 16 vCPUs (AMD EPYC).", "Together these used 10 vCPU-minutes."]}}